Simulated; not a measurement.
{"film": "amorphous In–Nb oxide (In:Nb = 5:1)", "atoms_in_a_cell": {"In": 50, "Nb": 10, "O": 100}, "method": "Plane-wave PAW calculations in our DFT code, on periodic amorphous cells of 52 to 72 metal atoms, which a learned potential quenched and r²SCAN relaxed. The other methods are single points there, and the nuclei are at rest. DD-PBE0 has 1/ε∞ of exact exchange, and HISS is a double range-separated hybrid. DD-RSH-CAM has Thomas and Fermi's range here, counting any filled outer d shells, which isn't fitted to ε(q) as the published method's is. In the gaps that share is 0.242 and that range 1.26 Å⁻¹, while for ε∞ DD-PBE0's share is 1.11 over r²SCAN's ε∞ of the cell. The structures are from the one k-point (¼, ¼, ¼), and the levels and masses from a 2×2×2 mesh that includes Γ. Permittivities are by perturbation theory, with the field on a shifted 2×2×2 mesh in r²SCAN, and at that one k-point in DD-PBE0, which lowered a hybrid's ε∞ by 1% in a cell of InGaZnO₄. The middle of the smooth cutoff is at 540 eV, or 510 in the hybrids and 570 in TASK, and the ageing's trials were at 330.", "film's_making": "The film is modelled by 6 cubic and periodic cells of 160 atoms, with no surface and no hydrogen of their own. They're fully oxidised (In at +3, Nb at +5), so no cation dopes them, and they have no carriers. A learned potential cooled each from a melt, at 30 K/ps from 1,900 to 700 K, at no pressure. Its cations began mixed at random, and cells so small can't show whether they would separate. r²SCAN relaxed the cells to zero pressure, though a cube keeps a shear stress, mostly of 1 to 2 GPa, and aged them: it put a vacancy (neutral, and +2) or a proton at each O, or a hydride beside each metal atom, relaxed, undid that and relaxed again, and kept forms that were over 0.04 eV lower with no O–O or metal–metal bond. A wider search can still find lower ones. A sputtered or ALD film isn't made so, and its structure may differ.", "definitions": "The gap is from the highest filled level to the lowest empty one. The former is a localised tail state, so it isn't a Tauc gap. An edge's zero is the electrostatic potential within 0.5 Å of the O nuclei, less the free atom's, as a mean. It depends on the PAW datasets, so only changes between films in one method mean anything. Those aren't band offsets, since the zero moves with O's neighbours, as a core level does. The mass is the mean of three at the conduction band's minimum, with no carriers. The ions' part is harmonic and at fixed strain, and one soft mode can raise it greatly, so a film's is its cells' median. A metal atom is bonded to each O within 2.65 Å for In and 2.65 Å for Nb. The number of atoms that a state is spread over is the inverse of the sum of their shares' squares. Bragg strength is the mean of the three largest |⟨exp(ik·r)⟩|², and crystal-like atoms are counted by Steinhardt's q₆, each for the more ordered of the cations and the anions. A cell that passed 0.35 or 25% was dropped.", "known_errors": "The following tests are of the same methods in amorphous In–Ga–Zn oxides, and not in this film. In one cell of InGaZnO₄, Γ alone gave gaps within 0.05 eV (1.1%) of this mesh's in r²SCAN, TASK, HSE06, PBE0, DD-RSH-CAM and G₀W₀, and finer meshes raised r²SCAN's ε∞ by 0.4%. G₀W₀'s gap there, at Γ, was 21% wider from HSE06 than from r²SCAN. Before any ageing, eight cells of InGaZnO₄ that were three times as large had mean gaps at Γ 11 ± 4% narrower in r²SCAN and 7 ± 2% in HSE06 than eight of 168 atoms (with standard errors). So the gap isn't converged in size, probably since a larger cell holds a deeper tail state. In r²SCAN those cells were 1.3 ± 0.8% denser, and their mean bonds 0.1 to 0.2% longer. For ten cells drawn at random across the films, r²SCAN in VASP (at 600 eV, with its own PAW datasets) gave gaps at Γ 1.2 to 2.7% narrower than our DFT code's, and pressures of 0.8 to 1.1 GPa, which our DFT code's stiffnesses turn into 0.8 to 1.2% more volume. With harder datasets, at 750 eV and Γ alone, one of them had −0.6 GPa.", "lab_check": "Measured amorphous oxides with Sn, Si or Mg were compared with the nearest of our films, or with a mean of two. Films with W, Al, Hf or any other added cation weren't checked, nor were any masses, edges or permittivities. Four densities, of In–Si and In–Sn oxides, were 7.2% off in r²SCAN (root mean square), and their changes by 60% of the measured ones, which misses our bars of 5 and 50%. In–Si's three were 5 to 9% too high and In–Sn's 4% too low, but they were measured in different ways. With no bar set, ours were 16 and 21% denser than an ALD Sn–Zn oxide and SnO₂ from solution. The peaks of nine In–O, Sn–O and Zn–O bond lengths were 0.8% off (root mean square), within our bar of 2%. Against six measured gaps of oxides with Sn or Mg, HSE06's were 17 to 45% too narrow (31% on average), which misses our bar of 15%, r²SCAN's 63% and TASK's 36%, while DD-RSH-CAM's were on average 18% too wide. HISS's and DD-PBE0's were 12 and 15% off, either way (root mean squares). No method gave the changes from film to film better than guessing none, though the papers' ways of reading a gap differ by about as much as their films do. A measured gap is an extrapolated onset, which leaves out the tail states that set these.", "cell": 5, "structure_in_r²SCAN": {"cube's_side_Å": 12.793, "positions_Å": ["In 5.904 2.796 5.042", "In 11.446 11.517 8.886", "In 1.471 4.954 8.251", "In 9.394 4.203 3.598", "In 1.712 1.373 1.062", "In 2.413 3.621 4.265", "In 5.855 11.512 0.083", "In 8.610 0.899 12.715", "In 7.706 6.549 1.308", "In 7.322 5.959 5.602", "In 6.746 3.411 1.295", "In 7.308 0.513 3.051", "In 5.078 11.158 9.577", "In 6.740 11.944 6.189", "In 0.392 5.148 12.013", "In 4.967 8.736 6.601", "In 7.248 6.179 8.782", "In 2.844 1.691 6.952", "In 8.810 9.406 7.771", "In 2.564 10.756 1.584", "In 9.795 7.330 10.913", "In 8.052 9.187 4.611", "In 3.896 7.675 9.520", "In 4.345 8.023 0.451", "In 2.186 2.969 10.582", "In 9.013 10.944 11.103", "In 8.694 2.903 6.826", "In 2.364 8.959 4.758", "In 10.165 6.553 6.432", "In 8.088 0.197 8.894", "In 8.692 9.791 1.272", "In 10.653 0.947 2.561", "In 12.499 3.962 2.188", "In 11.980 11.425 12.745", "In 1.036 12.605 4.419", "In 4.192 1.086 2.853", "In 11.839 10.432 2.924", "In 6.903 8.441 11.105", "In 5.319 10.169 3.111", "In 1.012 7.333 1.867", "In 9.915 12.638 5.706", "In 9.691 4.574 12.719", "In 0.497 6.074 5.329", "In 3.172 4.440 1.128", "In 5.355 4.997 11.460", "In 11.650 9.741 5.826", "In 11.752 1.952 12.338", "In 4.134 5.628 6.615", "In 8.018 3.412 10.430", "In 1.931 11.081 7.672", "Nb 4.994 6.413 3.507", "Nb 12.047 2.891 5.347", "Nb 1.456 8.608 11.567", "Nb 12.578 1.683 8.783", "Nb 5.383 2.684 8.562", "Nb 12.459 8.104 8.612", "Nb 10.631 7.340 3.273", "Nb 1.966 12.175 11.007", "Nb 10.688 4.740 9.202", "Nb 4.803 1.615 11.942", "O 8.639 0.129 10.824", "O 3.774 2.218 5.092", "O 10.869 8.692 7.423", "O 11.459 8.253 10.154", "O 9.274 11.014 8.950", "O 3.911 6.021 12.673", "O 7.294 4.453 12.234", "O 3.490 5.230 3.200", "O 1.814 2.646 8.521", "O 3.157 6.281 8.311", "O 11.081 11.254 10.918", "O 1.334 8.034 9.739", "O 6.482 7.890 0.287", "O 8.884 5.484 10.087", "O 5.909 2.355 2.927", "O 11.599 7.357 5.066", "O 11.354 11.605 6.743", "O 3.288 10.312 3.514", "O 10.953 6.385 8.373", "O 10.956 0.870 8.786", "O 6.055 5.509 2.171", "O 11.579 4.613 5.981", "O 0.659 12.690 9.162", "O 1.622 4.975 10.354", "O 2.088 4.827 6.134", "O 2.222 8.674 0.814", "O 2.957 11.277 9.502", "O 10.576 10.553 1.276", "O 5.605 12.303 2.276", "O 3.833 1.036 0.621", "O 8.844 9.078 11.962", "O 4.447 1.103 8.200", "O 11.994 8.254 2.348", "O 8.545 5.265 7.181", "O 6.183 0.591 4.867", "O 8.384 0.703 6.924", "O 0.498 10.959 1.532", "O 12.752 2.018 6.910", "O 5.463 4.934 5.072", "O 2.865 1.002 10.947", "O 11.002 2.921 3.452", "O 5.228 12.688 11.212", "O 6.309 4.410 9.508", "O 9.486 3.249 8.782", "O 8.232 8.065 9.402", "O 6.571 2.828 7.064", "O 2.948 9.593 6.637", "O 2.895 11.505 12.392", "O 8.528 1.774 1.842", "O 11.299 5.304 10.885", "O 5.720 6.865 10.365", "O 1.423 7.345 3.920", "O 6.503 11.729 8.217", "O 4.988 9.213 8.643", "O 10.310 9.416 4.176", "O 6.908 1.852 9.583", "O 4.676 10.100 1.024", "O 12.744 2.371 10.587", "O 7.954 3.580 4.923", "O 7.936 11.601 0.358", "O 12.575 1.889 1.606", "O 0.777 10.311 11.425", "O 4.001 7.367 5.249", "O 10.653 0.417 0.457", "O 9.564 2.706 11.789", "O 8.552 4.577 1.769", "O 11.118 5.690 2.605", "O 2.347 12.775 2.690", "O 6.567 1.623 12.675", "O 0.532 10.267 4.667", "O 4.417 2.993 10.535", "O 0.375 7.289 12.345", "O 7.387 10.098 2.877", "O 2.043 12.636 6.296", "O 6.631 7.347 4.200", "O 0.794 1.954 4.553", "O 6.380 10.390 11.048", "O 2.782 2.728 2.399", "O 11.681 4.005 0.267", "O 11.814 12.431 3.806", "O 0.452 4.372 4.064", "O 12.243 3.896 8.605", "O 0.481 6.816 7.421", "O 10.402 2.022 5.772", "O 1.800 3.235 12.624", "O 8.456 7.957 6.301", "O 8.529 10.779 6.054", "O 4.508 7.934 2.582", "O 0.590 0.238 12.216", "O 3.396 8.560 11.322", "O 4.852 3.493 0.225", "O 9.288 6.104 4.495", "O 1.155 5.350 1.307", "O 4.164 3.770 7.647", "O 8.989 7.895 2.398", "O 9.375 6.567 12.770", "O 5.950 6.780 7.197", "O 9.165 12.781 3.787", "O 0.185 9.943 8.150", "O 5.936 10.077 5.290"], "greatest_shear_stress_from_being_held_cubic_GPa": 2.1}, "network_in_r²SCAN": {"percent_of_atoms_by_their_number_of_bonds": {"In": {"5": 40, "6": 54, "7": 6}, "Nb": {"5": 20, "6": 80}, "O": {"2": 5, "3": 49, "4": 46}}, "bonds'_quartiles_Å": {"In–O": [2.108, 2.168, 2.242], "Nb–O": [1.886, 1.958, 2.165]}, "percent_of_linked_polyhedra_that_share": {"a corner": 70, "an edge": 30, "a face": 1}, "radius_of_a_cell's_widest_void_to_the_nuclei_Å": 2.5, "Bragg_strength": 0.28, "percent_of_crystal-like_atoms": 15, "mean_Bader_charges_e": {"In": 1.95, "Nb": 2.82, "O": -1.26}}, "edge_states_in_HSE06": {"highest_filled": {"atoms_that_it_is_spread_over": 9, "percent_on": {"In": 5, "Nb": 1, "O": 94}}, "lowest_empty": {"atoms_that_it_is_spread_over": 133, "percent_on": {"In": 43, "Nb": 2, "O": 54}}}, "warnings_on_these_values": ["permittivities: soft_polar_mode", "DD-PBE0's ε∞: coarse_field_mesh"], "values": {"gap, in eV": {"r²SCAN": 1.86, "TASK": 2.79, "HSE06": 2.85, "HISS": 3.79, "DD-PBE0": 3.49, "DD-RSH-CAM": 4.22}, "valence edge against a reference at the O atoms, in eV": {"r²SCAN": -10.54, "TASK": -11.09, "HSE06": -11.28, "HISS": -12.34, "DD-PBE0": -11.64, "DD-RSH-CAM": -12.39}, "conduction edge against a reference at the O atoms, in eV": {"r²SCAN": -8.68, "TASK": -8.3, "HSE06": -8.43, "HISS": -8.55, "DD-PBE0": -8.15, "DD-RSH-CAM": -8.17}, "electron's effective mass, in m₀": {"r²SCAN": 0.297, "TASK": 0.35, "HSE06": 0.306}, "optical permittivity ε∞": {"r²SCAN": 4.59, "DD-PBE0": 4.2}, "ions' part of the static permittivity": {"r²SCAN": 15.4}, "density, in g/cm³": {"r²SCAN": 6.56}, "mean In–O bond, in Å": {"r²SCAN": 2.192}, "mean Nb–O bond, in Å": {"r²SCAN": 2.013}, "mean number of bonds of In": {"r²SCAN": 5.66}, "mean number of bonds of Nb": {"r²SCAN": 5.8}, "mean number of bonds of O": {"r²SCAN": 3.41}}, "ageing_in_r²SCAN": {"trials": 665, "distinct_lower_forms_found,_summed_over_their_rounds": 10, "lower_forms_taken": 1, "each_cell's_fall_in_energy_eV": [0.52], "like_trials_afterwards_at_random_sites": 24, "falls_of_over_0.04_eV_in_those": []}, "note_on_the_runs": "A run of the ageing, or of its test, holds up to about 50 relaxations, of which only the longest gives the steps and atoms below. A figure in a warning there is one run's.", "run_times": ["anneals by molecular dynamics, and relaxations with a learned potential, and not DFT, 3 runs (160 atoms): 140 to 949 s each on one shared H100.", "r²SCAN relaxation of the atoms and the volume, in our DFT code, 2 runs (160 atoms): 70 to 72 s each on 16 vCPUs (AMD EPYC, Intel Xeon).", "rough r²SCAN relaxations that age the cell, in our DFT code, 222 runs (159 to 161 atoms): 251 to 2,209 s each on 8 vCPUs (AMD EPYC, Intel Xeon).", "r²SCAN relaxations of the ageing's lower forms, in our DFT code (160 atoms): 56 s on 16 vCPUs (AMD EPYC).", "permittivities by perturbation theory, in r²SCAN and then DD-PBE0, in our DFT code (160 atoms): 78 s on one H100.", "single points in r²SCAN, TASK, HSE06, HISS, DD-PBE0, DD-RSH-CAM, with the search for lower states, in our DFT code (160 atoms): 205 s on one H100.", "effective masses by perturbation theory, in r²SCAN, TASK and HSE06, in our DFT code (160 atoms): 26 s on one H100.", "r²SCAN relaxations that test the cell's ageing, in our DFT code (160 atoms): 3,251 s on 16 vCPUs (Intel Xeon)."]}